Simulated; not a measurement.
{"formula": "Ag2CdGeTeSe3", "space_group": "Cm", "property": "point defect", "of": {"defect": "F on Se's site", "site": ["Se", "2a", 0.8499, 0, 0.7087]}, "method": {"name": "DD-RSH-CAM supercell at one k-point, with the atoms held where r²SCAN+rVV10 left them after a search in PBEsol, and corrected for its size", "program": "VASP 6.6.1, with our DFT code for the band gap and the permittivities, and pydefect 0.10.1 for the correction", "known_error": "Seventeen donors' levels were 0.19 eV from measured ones on average, but the six deeper than 0.1 eV were 0.4 off and the worst 1.7."}, "notes": ["Those differ slightly, which adds to the error of any difference between the runs, and can by itself fail a check.", "Charges from +1 to −3 were calculated, in a supercell of 48 atoms whose images lie 11.2 Å apart. There, at one mean-value k-point, away from Γ, VASP relaxed 20 defect structures with PBEsol, and then, with r²SCAN+rVV10, the best at each charge that the defect held. A relaxation stops, often at its first step in the second functional, once it is predicted to gain under 4 meV more in the first or 8 meV in the second, and that gain is counted. One that runs out of steps may have up to 50 meV left. The size correction (after Kumagai and Oba) uses a static permittivity of 10.6 to 11.8 by axis, from our DFT code's perturbation theory with r²SCAN. That functional gives this crystal a direct gap of only 0.20 eV, so the permittivity is a rough one, from a coarse k-mesh that avoids the points of high symmetry. Of two sites it is on the one that is lowest at a charge of +1, by 0.04 eV in PBEsol. Its other charges were started only there, and on another site its levels may differ.", "A shallow level's depth isn't the hybrid's own, since the model takes its mass and permittivity from the study in r²SCAN.", "The remaining notes are on the crystal's structure and ground state.", "r²SCAN+rVV10 puts Cu's and Ag's filled d levels too high, so such a compound's gap is typically 0.6 to 1.1 eV too narrow, and can close."], "caution": "Some of these results are doubtful; see the notes after them.", "structure": {"cell": {"a": 8.529, "b": 8.358, "c": 7.38, "beta": 124.12}, "sites": [["Ag", "4b", 0, 0.2287, 0], ["Cd", "2a", 0.4705, 0, 0.4801], ["Ge", "2a", 0.9653, 0, 0.4816], ["Te", "2a", 0.3313, 0, 0.7476], ["Se", "2a", 0.8499, 0, 0.7087], ["Se", "4b", 0.3644, 0.2721, 0.2451]], "relaxed_in": "r²SCAN+rVV10", "starting_structure": "a calculated one from the Open Quantum Materials Database"}, "values": {"host_band_gap_eV": 0.92, "stable_charges": [1, 0], "transition_levels": [{"charges": "+1/0", "above_valence_band_eV": 0.91, "below_conduction_band_eV": 0.01, "kind": "shallow donor"}]}, "ground_state": {"method": "r²SCAN+rVV10", "program": "our DFT code", "energy_above_hull_meV_per_atom": 40, "magnetic_order": "none"}, "notes_on_the_results": {"notes": ["VASP then ran DD-RSH-CAM on three of the defect's structures and on the perfect cell, with the atoms held. Those are the states that were stable in r²SCAN or might become so, and the hybrid hasn't tested any other charge. The valence-band top is the perfect cell's highest level, moved by r²SCAN's step from its k-point to the true top, and the gap of 0.9 eV is DD-RSH-CAM's by our DFT code. These values leave out spin–orbit coupling, which narrows the ground state's gap by 0.05 eV. DD-RSH-CAM's share of exact exchange falls from 100% at short range to 10% at long range, which is the inverse of the crystal's electronic permittivity, and is half way between at 0.4 Å.", "As the Fermi level rises through the gap, the defect's charge goes from +1 to 0. (+1/0) is shallow: no deeper state of its electron was found, and a hydrogen-like model with a calculated band mass of 0.094 free-electron masses binds it by roughly 0.01 eV. No negative state was found to be stable in the gap (though the crossing (+1/−1) lies only 0.06 eV inside the conduction band).", "Counting from the valence-band top, the study from r²SCAN+rVV10's energies, in HSE06's gap of 0.7 eV, has (+1/−1) at 0.60 eV. That puts (+1/−1) 0.09 eV below HSE06's conduction-band bottom.", "At a charge of +1, it has 1 Ge at 1.78 Å, where Se had 1 Ge at 2.37 Å, 2 Ag at 2.61 Å and 1 Cd at 2.68 Å (of which 2 Ag are now 3.84 to 3.90 Å away and 1 Cd is now 3.07 Å away), and lies 0.8 Å off the site, and 2 Ag atoms have moved 0.8 Å away from the defect's site.", "At a charge of +1, DD-RSH-CAM leaves a force of 0.8 eV/Å, net of any in the perfect cell, on an atom, so that state might gain up to some tenths of an eV by relaxing.", "With so narrow a gap in r²SCAN the bands are far from parabolic, so the band mass is rough, and so is a shallow level's depth. Only the nearest neighbours are listed, so longer bonds may be left out."]}, "run_times": {"this_property": ["Our DFT code, r²SCAN DFPT permittivity and Born charges with their ground state (8 atoms, 180 k-points, further k-points of its own for the field's response): 2.2 min on 16 vCPUs (AMD EPYC).", "Our DFT code, RPA@r²SCAN dielectric matrix at one q-point with its ground state (8 atoms, 3 k-points, 908 empty bands, 150 eV screening cutoff): 26 s on 16 vCPUs (AMD EPYC).", "Our DFT code, DD-RSH-CAM single point, 2 runs (8 atoms, 75 k-points): 3.1 to 3.2 min each on 16 vCPUs (AMD EPYC).", "Our DFT code, DD-RSH-CAM's screened stand-in single point with band energies, 2 runs (8 atoms, 75 k-points): 2.5 min (bands at 1 k-point) and 3.1 min (bands at 5 k-points) on 16 vCPUs (AMD EPYC).", "Our DFT code, r²SCAN single point, 2 runs (8 atoms): 15 s (45 k-points) and 33 s (180 k-points) on 4 vCPUs (Intel Xeon).", "Our DFT code, r²SCAN single point with band energies (8 atoms, 96 k-points, bands at 194 k-points): 19 s on 16 vCPUs (AMD EPYC).", "Our DFT code, r²SCAN single point with band energies, 3 runs (8 atoms): from 17 s (96 k-points, bands at 5 k-points) to 20 s (100 k-points, bands at 4 k-points) on 4 vCPUs, summing to 56 s.", "Our DFT code, HSE06 single point with band energies, 2 runs (8 atoms, 75 k-points): 2.3 min (bands at 1 k-point) and 3.0 min (bands at 5 k-points) on 16 vCPUs (AMD EPYC).", "Our DFT code, HSE06 single point (8 atoms, 75 k-points): 2.0 min on 16 vCPUs (AMD EPYC).", "Our DFT code, r²SCAN DFPT permittivity and Born charges with their ground state (8 atoms, 36 k-points): 2.0 min on 16 vCPUs (AMD EPYC).", "Our DFT code, r²SCAN DFPT Γ-point phonons with their ground state (8 atoms, 36 k-points): 11 min on 16 vCPUs (AMD EPYC).", "pydefect, finite-size charge corrections, 26 runs: 2 to 3 s each on 4 vCPUs (AMD EPYC), summing to 62 s.", "Its runs, timed or not, include those on the perfect crystal, and the semilocal search for the defect's structures."]}}